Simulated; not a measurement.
{"compound": "Zn2(C17H32N3)2(Et)2", "formula": "C38H74N6Zn2", "g_per_mol": 745.8, "ligands_with_charges_guessed_from_their_bond_lengths": {"C17H32N3": "CCN(CC)C(=NC1CCCCC1)[N-]C1CCCCC1, bound by 2 N to 2 metal atoms", "Et": "C[CH2-], bound by 1 C"}, "crystal": "The start is a measured structure (at 236 K, Li et al., 2013, doi:10.1021/om400345f; COD 4081027). As it's used here, it's in C2/c and is made of molecules, with 2 C38H74N6Zn2 in a primitive cell.", "method": "Plane-wave PAW DFT in VASP 6.6.1, at 520 eV, without spin–orbit coupling. rev-vdW-DF2 relaxed the crystal, with its cell and in its starting symmetry unless a mode at Γ proved clearly unstable, and the free molecule. r²SCAN-D4, r²SCAN+rVV10 and, in all but the dearest crystals, PBE0-D4 are single points on those structures. The compound is taken to stay this crystal and to evaporate whole: melting, other crystal forms, the loss of a ligand and decomposition weren't calculated, so a value doesn't show that it can be sublimed. Each molecule is in a cube that keeps it over 9 Å from its images, with a dipole correction. The crystal's k-mesh is 2×2×1 for its energies, in a primitive cell of 11.0×11.1×17.8 Å, and repeats over at least 10.5 Å for its relaxation. PBE0's exact exchange is cut off at 7 Å in both phases. No other size of molecule was tried in the vapour. Every method shares rev-vdW-DF2's harmonic vibrations. The crystal has no thermal expansion or disorder, which overstates the entropy of sublimation and the pressure. The gas is ideal, with one conformer and any mirror image. Above its melting point the real pressure is the liquid's, which is lower. The vibrations come from finite differences, of 0.007 Å in the gas and 0.007 Å in the crystal, in a cell of 240 atoms at one k-point, with Phonopy and no dipole–dipole correction. Imaginary modes count as real, and none as under 8 cm⁻¹. By our own approximation, each group that can turn has a weak further spring, so that its entropy tends to a free rotor's and doesn't grow without limit.", "known_errors": ["In a check against measurements, rev-vdW-DF2 met our marks for enthalpies and temperatures, but missed our mark for changes between like compounds. They're mostly halides, carbonyls, cyclopentadienyls and β-diketonates, with no amide or alkoxide. Some vibrations, single points and gases' shapes were redone after its first scores.", "On 69 measured crystals the enthalpy's mean error was 13% in rev-vdW-DF2, 13% in r²SCAN-D4, 19% in r²SCAN+rVV10 and 11% in PBE0-D4, with biases of +8%, +3%, +17% and +3%. Part of that is the measurements', as two of one compound differ by 13% on average, in the 39 that have several. In rev-vdW-DF2 the change between 92 like pairs was off by 14 kJ/mol (81% of its mean size), with the right sign in 40 of the 53 changes of 10 kJ/mol or more.", "On 29, the kelvins at which a measured pressure is reached were off by 8%, 12%, 8% and 12%, in that order of methods, and the pressures by a mean 1.0, 1.6, 1.0 and 1.7 powers of ten. For the 16 metal-organics, hypothetical packings included, log10 of the calculated pressure over the measured one averaged +1.2, +1.9, +0.1 and +2.4, and 9 M(acac)3's entropies of sublimation were 12 to 20% too high, which r²SCAN+rVV10's high enthalpies offset.", "Hypothetical packings were off by 24% in 25 enthalpies and 15% in 6 temperatures, in rev-vdW-DF2. The worst temperature, ZrBr4's, was off by -44%.", "A second DFT program, our DFT code, repeated 44 early crystals' static energies on the same structures. It differed by a mean 1.5% in r²SCAN+rVV10, but was always lower in rev-vdW-DF2: by 4 to 7% for compounds with carbon, and by up to 18% for halides.", "In small crystals, 680 eV (six tested) or finer grids (five) moved the static energies by 0.6% at most. Another 3 Å on the least vacuum and the mesh's least repeat (eleven) moved them by up to 0.3%, or 2% in SbI3. A larger cell for the vibrations moved six crystals' entropies by up to 1.6%, and their lowest optical modes by up to 7%, but in 39 whose first cell had forces of over 0.04 eV/Å it moved the entropy by up to 6%, and in 17 of those a low mode by 10 to 58%. ", "For a random 30 early molecules of over 35 atoms, a longer search of the gas's shapes, from another seed, gained at most 0.6 kJ/mol (0.3% of the static energy). "], "spin": {"net_unpaired_electrons": "0", "about": "No other spin of the crystal's own molecule was calculated. The monomer's spin was chosen separately."}, "sublimation": [{"change": "Zn2(C17H32N3)2(Et)2, crystal → Zn2(C17H32N3)2(Et)2, gas", "static_energy_kJ_per_mol": {"rev-vdW-DF2": 200.8, "r²SCAN-D4": 172.7, "r²SCAN+rVV10": 208.6, "PBE0-D4": 162.3, "range": "46.3 kJ/mol, 25% of their mean size"}, "enthalpy_at_298_K_kJ_per_mol": {"rev-vdW-DF2": 198.3, "r²SCAN-D4": 170.3, "r²SCAN+rVV10": 206.1, "PBE0-D4": 159.9, "range": "46.2 kJ/mol, 25% of their mean size"}, "entropy_at_298_K_and_1_bar_J_per_mol_K": 320, "zero_point_change_kJ_per_mol": -4.2}, {"change": "1/2 Zn2(C17H32N3)2(Et)2, crystal → ZnC19H37N3 (the monomer), gas", "static_energy_kJ_per_mol": {"rev-vdW-DF2": 165.7, "r²SCAN-D4": 155.3, "r²SCAN+rVV10": 177.1, "PBE0-D4": 145.6, "range": "31.5 kJ/mol, 20% of their mean size"}, "enthalpy_at_298_K_kJ_per_mol": {"rev-vdW-DF2": 162.5, "r²SCAN-D4": 152.0, "r²SCAN+rVV10": 173.9, "PBE0-D4": 142.3, "range": "31.6 kJ/mol, 20% of their mean size"}, "entropy_at_298_K_and_1_bar_J_per_mol_K": 308, "zero_point_change_kJ_per_mol": -4.2}], "vapour_pressure_over_the_crystal": {"°C": [25, 125, 175, 225], "log10_Pa": {"r²SCAN-D4": [-5.6, 1.1, 3.3, 5.1], "r²SCAN+rVV10": [-9.4, -1.8, 0.7, 2.7], "PBE0-D4": [2.4, 4.4, 6.1]}, "K_at_which_it_is_133_Pa_(1_Torr)": {"rev-vdW-DF2": 449, "r²SCAN-D4": 420, "r²SCAN+rVV10": 482, "PBE0-D4": 393, "range": "89 K, 20% of their mean size"}, "share_of_the_molecules_there": {"Zn2(C17H32N3)2(Et)2": {"rev-vdW-DF2": 0.00029, "r²SCAN-D4": 0.022, "r²SCAN+rVV10": 0.0013, "PBE0-D4": 0.019}, "ZnC19H37N3 (the monomer)": {"rev-vdW-DF2": 1.0, "r²SCAN-D4": 0.98, "r²SCAN+rVV10": 1.0, "PBE0-D4": 0.98}}}, "parts_of_the_first_static_energy_kJ_per_mol": {"parting_the_rigid_molecules_in_rev-vdW-DF2": 213.6, "their_relaxing_in_the_gas_in_rev-vdW-DF2": -12.8, "the_D4_term_of_r²SCAN-D4": 129.3, "the_D4_term_of_PBE0-D4": 202.2}, "in_rev-vdW-DF2": {"mean_bonds_Å": {"measured": {"Zn–N": 1.959, "Zn–C": 1.949}, "relaxed_crystal": {"Zn–N": 2.007, "Zn–C": 1.983}, "gas": {"Zn–N": 2.004, "Zn–C": 1.979}}, "crystal": {"stability": "In its first symmetry it had an imaginary mode at Γ, so it was pushed along that and relaxed again. That lowered it by 0.4 kJ/mol, and every value is of this lower form, of which the measured one may be an average.", "density_g_per_cm3": 1.252, "short_contacts_between_molecules_Å": {"H···H": 2.06, "C···H": 2.67, "C···C": 3.62}, "lowest_optical_modes_at_Γ_cm-1": "28 32 33 37 38 39 41 41 45 48 50 51", "space_group": "P-1", "hall_symbol": "-P 1", "cell_Å_and_degrees": [11.006, 11.057, 17.797, 93.039, 92.835, 113.469], "fractional_sites": "Zn 0.0295 0.9277 0.6732; Zn 0.0689 0.9665 0.8274; N 0.4376 0.0901 0.7246; N 0.9105 0.5596 0.7706; N 0.2187 0.9489 0.6767; N 0.2454 0.0765 0.7881; N 0.9211 0.7509 0.7098; N 0.0485 0.7780 0.8212; C 0.2995 0.0385 0.7297; C 0.9605 0.6971 0.7675; C 0.6170 0.0363 0.7840; C 0.5009 0.2978 0.6582; C 0.9828 0.3934 0.7116; C 0.7418 0.5382 0.8630; C 0.0788 0.1602 0.5876; C 0.8307 0.9255 0.9108; C 0.5297 0.1141 0.7911; C 0.4949 0.1570 0.6582; C 0.8955 0.4709 0.7038; C 0.8513 0.4971 0.8379; C 0.9722 0.0609 0.6314; C 0.9429 0.0311 0.8734; C 0.1873 0.6599 0.4964; C 0.2976 0.4213 0.9316; C 0.5856 0.7118 0.5628; C 0.3339 0.8013 0.0028; C 0.2165 0.6317 0.5771; C 0.2613 0.8068 0.4843; C 0.3763 0.3404 0.9548; C 0.2949 0.4326 0.8462; C 0.6660 0.6329 0.5385; C 0.5660 0.7044 0.6473; C 0.3696 0.7883 0.9215; C 0.1862 0.7192 0.0109; C 0.1887 0.7222 0.6357; C 0.2279 0.8934 0.5425; C 0.3190 0.2035 0.9121; C 0.2354 0.2955 0.8035; C 0.8002 0.6837 0.5845; C 0.7000 0.7568 0.6940; C 0.2788 0.8205 0.8654; C 0.0982 0.7540 0.9543; C 0.2612 0.8703 0.6240; C 0.3107 0.2101 0.8260; C 0.7884 0.6851 0.6703; C 0.1303 0.7366 0.8723; H 0.6861 0.0580 0.8348; H 0.6774 0.0614 0.7350; H 0.5555 0.9291 0.7779; H 0.4001 0.2966 0.6551; H 0.5508 0.3461 0.6091; H 0.5563 0.3593 0.7095; H 0.9675 0.3259 0.6610; H 0.9597 0.3331 0.7606; H 0.0886 0.4612 0.7190; H 0.7815 0.6454 0.8787; H 0.6979 0.4863 0.9124; H 0.6621 0.5144 0.8175; H 0.1730 0.2109 0.6228; H 0.0504 0.2385 0.5662; H 0.1017 0.1105 0.5382; H 0.7674 0.8442 0.8695; H 0.7640 0.9643 0.9385; H 0.8702 0.8809 0.9547; H 0.4710 0.0845 0.8402; H 0.5935 0.2213 0.8021; H 0.5957 0.1589 0.6562; H 0.4381 0.0991 0.6065; H 0.9224 0.5308 0.6551; H 0.7900 0.4011 0.6920; H 0.8096 0.3894 0.8231; H 0.9263 0.5150 0.8855; H 0.8792 0.0104 0.5949; H 0.9467 0.1122 0.6792; H 0.9996 0.1153 0.9151; H 0.9016 0.0728 0.8286; H 0.2148 0.5984 0.4555; H 0.0791 0.6318 0.4855; H 0.3409 0.5203 0.9621; H 0.1943 0.3726 0.9480; H 0.4890 0.6747 0.5293; H 0.6392 0.8166 0.5509; H 0.3958 0.7713 0.0421; H 0.3567 0.9067 0.0193; H 0.3213 0.6456 0.5849; H 0.1568 0.5270 0.5863; H 0.2363 0.8271 0.4268; H 0.3698 0.8331 0.4894; H 0.4810 0.3939 0.9421; H 0.3772 0.3307 0.0163; H 0.3976 0.4879 0.8304; H 0.2375 0.4904 0.8294; H 0.6812 0.6381 0.4777; H 0.6088 0.5273 0.5471; H 0.5069 0.6001 0.6584; H 0.5081 0.7612 0.6652; H 0.3611 0.6867 0.9076; H 0.4745 0.8542 0.9159; H 0.1606 0.7345 0.0689; H 0.1653 0.6126 0.0012; H 0.0813 0.6995 0.6322; H 0.2148 0.7039 0.6936; H 0.2785 0.9992 0.5327; H 0.1200 0.8699 0.5355; H 0.3779 0.1465 0.9279; H 0.2177 0.1476 0.9293; H 0.1303 0.2440 0.8157; H 0.2358 0.3032 0.7419; H 0.8577 0.6257 0.5678; H 0.8589 0.7864 0.5708; H 0.7537 0.8635 0.6872; H 0.6857 0.7474 0.7547; H 0.2955 0.9256 0.8757; H 0.3034 0.8082 0.8068; H 0.9920 0.6948 0.9608; H 0.1140 0.8589 0.9663; H 0.3697 0.8981 0.6335; H 0.4128 0.2596 0.8084; H 0.7401 0.5818 0.6856; H 0.1115 0.6317 0.8577"}, "gas": {"Zn2(C17H32N3)2(Et)2": {"search": "The learned potential OrbMol-v2 relaxed 56 shaken starts, with any groups turned, and no other isomer tried. DFT relaxed the shape that it has in the crystal's start, and the potential's lowest. The first ended lower, by 1.8 kJ/mol.", "ligand_atoms_at_bonding_distance": "Zn has 1 C and 2 N (×2)", "dipole_D": 4.36, "symmetry_within_0.3_Å": {"symmetry_number": 2, "is_chiral": true}, "lowest_modes_cm-1": "16 28 30 30 33 38 42 44 48 53 54 57", "structure_Å": "Zn 0.438 0.396 -1.615; Zn 1.410 0.185 0.967; N -0.310 -3.492 -0.292; N -1.826 2.821 1.041; N -0.565 -1.275 -1.108; N 1.102 -1.715 0.443; N -0.435 1.925 -0.677; N -0.380 0.978 1.439; C 0.075 -2.142 -0.325; C -0.868 1.892 0.603; C -1.972 -4.480 1.267; C 0.839 -5.169 -1.747; C -4.289 2.512 0.929; C -1.122 5.080 1.846; C 1.941 -1.004 -3.736; C 2.865 2.514 2.051; C -0.498 -4.188 0.975; C -0.386 -4.277 -1.520; C -3.031 3.079 0.263; C -1.574 3.661 2.207; C 1.946 0.277 -2.891; C 3.042 1.291 1.142; C -4.303 -0.660 -3.191; C 4.983 -3.195 1.642; C 0.587 4.946 -3.595; C -1.249 -1.085 5.138; C -4.324 -0.775 -1.664; C -3.272 -1.619 -3.793; C 3.783 -3.474 2.552; C 4.585 -3.292 0.166; C -0.843 4.398 -3.583; C 1.132 5.089 -2.171; C -2.197 -1.275 3.952; C -0.740 0.358 5.200; C -2.930 -0.551 -1.071; C -1.886 -1.394 -3.184; C 2.612 -2.540 2.228; C 3.417 -2.355 -0.155; C -0.922 3.071 -2.821; C 1.054 3.760 -1.413; C -1.535 -0.853 2.637; C -0.090 0.773 3.877; C -1.898 -1.531 -1.651; C 2.205 -2.635 0.751; C -0.382 3.208 -1.390; C -1.048 0.606 2.685; H -2.076 -5.005 2.231; H -2.424 -5.117 0.491; H -2.547 -3.542 1.318; H 1.751 -4.558 -1.841; H 0.718 -5.750 -2.675; H 0.987 -5.884 -0.923; H -5.178 2.725 0.313; H -4.458 2.954 1.923; H -4.201 1.421 1.049; H -0.173 5.054 1.288; H -0.965 5.672 2.761; H -1.868 5.607 1.232; H 1.879 -1.908 -3.105; H 2.847 -1.108 -4.362; H 1.074 -1.037 -4.418; H 1.998 3.126 1.746; H 3.748 3.180 2.049; H 2.687 2.219 3.099; H -0.086 -3.554 1.773; H 0.082 -5.131 0.989; H -1.305 -4.893 -1.516; H -0.478 -3.580 -2.363; H -2.901 2.615 -0.725; H -3.156 4.165 0.089; H -2.479 3.704 2.843; H -0.789 3.181 2.807; H 1.961 1.164 -3.550; H 2.876 0.334 -2.297; H 3.886 0.674 1.500; H 3.323 1.614 0.123; H -5.305 -0.857 -3.608; H -4.039 0.377 -3.473; H 5.805 -3.895 1.867; H 5.365 -2.178 1.848; H 0.622 5.915 -4.121; H 1.236 4.252 -4.163; H -1.748 -1.359 6.082; H -0.385 -1.768 5.024; H -4.686 -1.782 -1.381; H -5.039 -0.053 -1.232; H -3.228 -1.503 -4.888; H -3.589 -2.662 -3.599; H 3.458 -4.524 2.413; H 4.068 -3.371 3.612; H 4.293 -4.335 -0.063; H 5.447 -3.059 -0.483; H -1.217 4.267 -4.612; H -1.510 5.136 -3.096; H 0.540 5.854 -1.632; H 2.172 5.454 -2.190; H -3.109 -0.668 4.115; H -2.529 -2.326 3.887; H -0.023 0.481 6.029; H -1.589 1.035 5.415; H -2.587 0.478 -1.286; H -2.954 -0.650 0.026; H -1.147 -2.084 -3.624; H -1.538 -0.371 -3.435; H 1.742 -2.766 2.870; H 2.908 -1.495 2.447; H 3.728 -1.303 -0.017; H 3.109 -2.455 -1.210; H -1.961 2.697 -2.793; H -0.322 2.307 -3.354; H 1.714 3.014 -1.892; H 1.412 3.876 -0.375; H -0.663 -1.499 2.426; H -2.231 -0.979 1.793; H 0.278 1.811 3.929; H 0.802 0.139 3.693; H -2.228 -2.555 -1.386; H 1.890 -3.677 0.553; H -1.005 3.955 -0.863; H -1.938 1.246 2.847"}, "ZnC19H37N3 (the monomer)": {"search": "The learned potential OrbMol-v2 relaxed 40 shaken starts, with its groups turned and its ligands swung about the metal. DFT relaxed the shape that it has in the crystal's start, and the potential's lowest. They ended within 0.3 kJ/mol.", "net_unpaired_electrons": 0, "ligand_atoms_at_bonding_distance": "Zn has 1 C and 2 N", "dipole_D": 3.46, "symmetry_within_0.3_Å": {"symmetry_number": 1, "is_chiral": true}, "lowest_modes_cm-1": "11 18 20 34 37 38 42 51 60 78 78 107", "structure_Å": "Zn 0.165 1.490 0.940; N 0.217 -0.568 0.886; N -0.277 -1.657 -1.202; N -0.311 0.726 -0.872; C -0.127 -0.528 -0.412; C 1.057 2.577 3.512; C -2.146 -3.283 -1.416; C 1.246 -2.717 -2.858; C 0.480 2.988 2.149; C -0.883 -2.870 -0.658; C 0.172 -1.660 -2.592; C 3.134 -2.423 3.446; C -3.047 3.012 -3.289; C 1.696 -2.950 3.477; C 3.553 -2.054 2.019; C -3.624 1.992 -2.303; C -1.764 2.484 -3.938; C 0.721 -1.948 2.852; C 2.574 -1.051 1.400; C -2.585 1.590 -1.251; C -0.730 2.079 -2.883; C 1.127 -1.571 1.423; C -1.296 1.052 -1.895; H 0.393 1.876 4.042; H 1.211 3.445 4.178; H 2.033 2.075 3.408; H -2.605 -4.157 -0.930; H -1.931 -3.560 -2.459; H -2.881 -2.463 -1.422; H 2.105 -2.577 -2.184; H 1.603 -2.634 -3.896; H 0.863 -3.739 -2.720; H 1.154 3.705 1.649; H -0.475 3.523 2.286; H -1.137 -2.655 0.390; H -0.162 -3.709 -0.650; H -0.676 -1.807 -3.287; H 0.583 -0.661 -2.796; H 3.827 -3.169 3.869; H 3.204 -1.524 4.087; H -3.792 3.266 -4.060; H -2.818 3.949 -2.747; H 1.649 -3.904 2.917; H 1.393 -3.180 4.512; H 3.576 -2.971 1.400; H 4.576 -1.644 2.010; H -3.945 1.091 -2.860; H -4.526 2.394 -1.813; H -1.338 3.239 -4.619; H -2.012 1.603 -4.563; H -0.308 -2.348 2.847; H 0.695 -1.021 3.456; H 2.607 -0.101 1.968; H 2.858 -0.813 0.359; H -2.320 2.470 -0.633; H -2.992 0.827 -0.564; H 0.179 1.671 -3.358; H -0.411 2.968 -2.308; H 1.106 -2.491 0.804; H -1.574 0.141 -2.462"}}}, "doubts": ["Some of these results are doubtful; see the notes after them."], "notes_on_the_results": {"doubts": ["Free ZnC19H37N3 (the monomer) has 1 mode under 15 cm⁻¹ in size. Unless it's only a group's turning, such a mode swings too far in the harmonic model, and each may overstate the pressure two to four times."]}, "run_times": ["r²SCAN single point on a molecule, to choose its spin, in VASP (120 atoms): 96 s on 32 vCPUs (Intel Xeon).", "rev-vdW-DF2 relaxation of a crystal and its cell in VASP, 2 runs (240 atoms): 713 to 980 s each on 32 vCPUs (AMD EPYC).", "rev-vdW-DF2 force constants of a crystal by finite differences in VASP, 26 runs (240 atoms): 2,228 to 3,803 s each on 32 vCPUs (AMD EPYC, Intel Xeon).", "phonons and free energies from the force constants, in Phonopy, 2 runs (240 atoms): 7 to 11 s each on 4 vCPUs (AMD EPYC, Intel Xeon).", "single points on a crystal, up to r²SCAN+rVV10, in VASP (240 atoms): 1,497 s on 32 vCPUs (AMD EPYC).", "single points on a crystal, up to PBE0, in VASP (240 atoms): 11,469 s on 32 vCPUs (Intel Xeon).", "rev-vdW-DF2 single point on a molecule in its crystal's shape, in VASP (120 atoms): 221 s on 32 vCPUs (AMD EPYC).", "a search of a molecule's shapes, with the learned potential OrbMol-v2, 4 runs (60 to 120 atoms): 162 to 1,402 s each on 8 vCPUs (AMD EPYC, Intel Xeon).", "rev-vdW-DF2 relaxation of a molecule in VASP, 2 runs (120 atoms): 1,826 to 4,737 s each on 32 vCPUs (Intel Xeon).", "rev-vdW-DF2 force constants of a molecule by finite differences in VASP, 26 runs (120 atoms): 1,607 to 3,491 s each on 32 vCPUs (AMD EPYC, Intel Xeon).", "single points on a molecule, up to r²SCAN+rVV10, in VASP (120 atoms): 1,849 s on 32 vCPUs (AMD EPYC).", "single points on a molecule, up to PBE0, in VASP (120 atoms): 2,251 s on 32 vCPUs (Intel Xeon).", "r²SCAN single point on a molecule, to choose its spin, in VASP (60 atoms): 82 s on 16 vCPUs (AMD EPYC).", "rev-vdW-DF2 relaxation of a molecule in VASP, 2 runs (60 atoms): 1,701 to 3,782 s each on 16 vCPUs (Intel Xeon).", "rev-vdW-DF2 force constants of a molecule by finite differences in VASP, 12 runs (60 atoms): 1,528 to 3,291 s each on 16 vCPUs (AMD EPYC, Intel Xeon).", "single points on a molecule, up to r²SCAN+rVV10, in VASP (60 atoms): 704 s on 16 vCPUs (Intel Xeon).", "single points on a molecule, up to PBE0, in VASP (60 atoms): 654 s on 16 vCPUs (Intel Xeon)."]}